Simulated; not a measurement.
{"formula": "Ca3MgPd4", "space_group": "P4/mmm", "property": "plasma frequency and Fermi velocity", "method": {"name": "r²SCAN", "program": "The DFT code and BoltzTraP2 26.3.1", "known_error": "In our tests on 28 metals, its plasma frequencies missed the measured ones by 13% in the median and were mostly too high, most of all in the magnets Fe and FeSn, at 1.7 and 2.6 times the measured."}, "notes": ["BoltzTraP2 interpolated the bands from 5488 irreducible k-points. The sums over the Fermi surface are at 300 K, without spin–orbit coupling. The plasma frequency is Drude's, unscreened. All electrons are taken to have one mean free path λ, which isn't calculated. Correlations that make electrons heavier are left out."], "structure": {"cell": {"a": 3.404, "c": 13.823}, "sites": [["Ca", "1a", 0, 0, 0], ["Ca", "2g", 0, 0, 0.2609], ["Mg", "1b", 0, 0, 0.5], ["Pd", "2h", 0.5, 0.5, 0.1307], ["Pd", "2h", 0.5, 0.5, 0.3968]], "relaxed_in": "r²SCAN", "starting_structure": "a calculated one from the Alexandria database"}, "values": {"plasma_frequency_eV": 4.99, "rms_fermi_velocity_1e5_m_per_s": 7.43, "resistivity_times_mean_free_path_1e-16_ohm_m2": 15.8, "lowest_plasma_frequency_eV": 4.8, "highest_plasma_frequency_eV": 5.08, "resistivity_times_mean_free_path_along_best_axis_1e-16_ohm_m2": 14.5, "resistivity_times_mean_free_path_along_worst_axis_1e-16_ohm_m2": 19.2}, "ground_state": {"method": "r²SCAN", "program": "dft", "energy_above_hull_meV_per_atom": 40, "magnetic_order": "none"}, "notes_on_the_results": {"notes": ["The plasma frequency is 5.08 eV in the ab plane and 4.80 along c, with a root mean square of 4.99. On their own k-mesh, these sums have 0.35 states per eV and atom at the Fermi level.", "The resistivity times λ is 14.5 × 10⁻¹⁶ Ω m² in the ab plane and 19.2 along c, with a harmonic mean of 15.8."]}, "run_times": {"this_property": ["r²SCAN single point with band energies, 2 runs (8 atoms, 256 k-points): 15 s (bands at 144 k-points) and 16 s (bands at 63 k-points) on 4 vCPUs (AMD EPYC).", "r²SCAN single point with band energies, 13 runs (8 atoms, 256 k-points): from 9 s (bands at 330 k-points) to 23 s (bands at 1,372 k-points) on 16 vCPUs (AMD EPYC), summing to 3.4 min.", "BoltzTraP2, band interpolation and Boltzmann transport, 5 runs (8 atoms, 7 bands): from 19 s (63 irreducible k-points) to 47 s (2,100 irreducible k-points) on 4 vCPUs (AMD EPYC), summing to 2.1 min.", "BoltzTraP2, band interpolation and Boltzmann transport (8 atoms, 7 bands, 5,488 irreducible k-points): 3.5 min on 32 vCPUs (AMD EPYC).", "Together these used 3.0 vCPU-hours."]}}